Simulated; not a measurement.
{"formula": "SrBi2Se4", "space_group": "R-3m", "property": "band gap under pressure", "method": {"name": "r²SCAN+rVV10, from cells of slightly less and more volume with the shape and atoms relaxed, at 0 K", "program": "dft", "known_error": "In our tests of r²SCAN on nine mostly stiff crystals without moments, the gap's dE/d ln V was on average 1.0 eV from the measured one and its dE/dP 7 meV per GPa, though a soft crystal's error per GPa can be many times that."}, "notes": ["Its molecules, chains or layers are only weakly bound to one another, so the modulus, and any slope per GPa, is rough.", "The remaining notes are on the crystal's structure and ground state.", "The ground state's two gaps alone don't show whether spin–orbit coupling has inverted the bands.", "Without spin–orbit coupling, the gap in r²SCAN+rVV10 of a compound of Pb, Bi or Po can be far wider than the real one, as it is in PbTe and Bi₂Te₃.", "With spin–orbit coupling a gap in r²SCAN+rVV10 is usually too narrow, unless the bands are inverted, so it needn't be nearer the real one than the gap without."], "caution": "Some of these results are doubtful; see the notes after them.", "values": {"gap_slope_with_pressure_meV_per_GPa": null, "gap_slope_with_log_volume_eV": null, "least_direct_gap_slope_with_log_volume_eV": null, "hydrostatic_bulk_modulus_GPa": 33.8}, "structure": {"cell": {"a": 4.225, "c": 40.089}, "sites": [["Sr", "3a", 0, 0, 0], ["Bi", "6c", 0, 0, 0.4279], ["Se", "6c", 0, 0, 0.132], ["Se", "6c", 0, 0, 0.287]], "relaxed_in": "r²SCAN+rVV10", "starting_structure": "a calculated one, made by putting other elements into a structure from the Materials Project or the Crystallography Open Database and relaxing it with the learned potential PET-OMat"}, "ground_state": {"method": "r²SCAN+rVV10", "program": "dft", "energy_above_hull_meV_per_atom": 37, "band_gap_eV": 0.95, "band_gap_with_spin_orbit_eV": 0.33, "magnetic_order": "none"}, "notes_on_the_results": {"notes": ["With 2% less and more volume (steps of 0.02 in ln V), and the shape and atoms relaxed, the pressure changes by +0.76 and −0.60 GPa, which is a bulk modulus of 33.8 GPa. Each 1% of volume changes a by 0.19% and c by 0.63%.", "The r²SCAN+rVV10 gap changes by −67 meV when squeezed and by +76 meV when stretched. Those make no single slope. The squeezed side alone gives a dE/d ln V of 3.33 eV and the stretched side 3.80, and neither counts as a result.", "The least direct gap changes by −67 meV when squeezed and by +76 meV when stretched. Those make no single slope. The squeezed side alone gives a dE/d ln V of 3.33 eV and the stretched side 3.80, and neither counts as a result.", "Spin–orbit coupling more than halves the gap in r²SCAN+rVV10, so these values, which leave it out, may be far off."]}, "run_times": {"this_property": ["r²SCAN+rVV10 relaxation in a fixed cell, 5 runs (7 atoms, 196 k-points): from 5 s (1 step) to 12 s (5 steps) on 16 vCPUs (AMD EPYC), summing to 44 s.", "r²SCAN+rVV10 single point with band energies, 3 runs (7 atoms, bands at 22 k-points): from 8 s (64 k-points) to 9 s (128 k-points) on 4 vCPUs (AMD EPYC), summing to 26 s.", "Together these used 13 vCPU-minutes."]}}